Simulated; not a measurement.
{"formula": "CrP3O9", "space_group": "C2/c", "property": "effective masses", "method": {"name": "r²SCAN+U without spin–orbit coupling or phonons, as the bare bands' conductivity masses, averaged over each edge's carriers at 300 K", "program": "The DFT code and BoltzTraP2 26.3.1"}, "notes": ["A carrier's mass is the harmonic mean over directions.", "The distance to the next band is the least at one k-point, among the states within 0.1 eV of the edge.", "The moments are held in their order, which a real crystal may have lost at 300 K. Another order, even of nearly the same energy, can halve or double a heavy mass.", "Values are capped at 50 mₑ. A heavier mass is only rough, and the interpolation's noise can make it far too light.", "These masses can depend strongly on the U, and with the same U two codes differed by a quarter in one of our tests. Real carriers in such a crystal may hop as small polarons, which are left out.", "The remaining notes are on the crystal's structure and ground state.", "In our tests on oxides, the gap in r²SCAN with a U missed measured ones by 0.5 eV on average, and was about as often too wide as too narrow.", "r²SCAN+U can choose the wrong magnetic order, or give one to a crystal that really has none."], "caution": "Some of these results are doubtful; see the notes after them.", "structure": {"cell": {"a": 13.074, "b": 6.457, "c": 9.355, "beta": 126.18}, "sites": [["Cr", "4c", 0.25, 0.25, 0], ["P", "4e", 0, 0.4553, 0.25], ["P", "8f", 0.1145, 0.0952, 0.1791], ["O", "4a", 0, 0, 0], ["O", "8f", 0.0571, 0.311, 0.1775], ["O", "8f", 0.1025, 0.4271, 0.9074], ["O", "8f", 0.1403, 0.0288, 0.8314], ["O", "8f", 0.2236, 0.1321, 0.1709]], "relaxed_in": "r²SCAN+U (U = 1 eV on Cr)", "starting_structure": "a calculated one from the Materials Project"}, "values": {"electron_mass_mₑ": 37, "electron_masses_by_direction_mₑ": {"along c": 23, "along b": 30, "normal to the bc plane": "over 50"}, "electron_density_of_states_mass_mₑ": 13, "effective_density_of_conduction_states_at_300_K_per_cm3": 1.1e+21, "distance_to_the_next_conduction_band_of_its_spin_eV": 0.0, "hole_mass_mₑ": 17, "hole_masses_by_direction_mₑ": {"along b": 13, "normal to the ab plane": 16, "along a": 28}, "hole_density_of_states_mass_mₑ": 8.0, "effective_density_of_valence_states_at_300_K_per_cm3": 5.7e+20, "distance_to_the_next_valence_band_of_its_spin_eV": 0.0}, "ground_state": {"method": "r²SCAN+U", "program": "dft", "energy_above_hull_meV_per_atom": 11, "magnetic_order": "antiferromagnetic"}, "notes_on_the_results": {"notes": ["Electrons: 23.0 mₑ along c, 29.9 along b and 210 normal to the bc plane, with a harmonic mean of 36.7. Their density-of-states mass, with all bands and valleys, is 12.7 mₑ. At the edge's own wavevector, the next band of its spin lies 0.10 eV higher. Among the states within 0.1 eV of the edge, that vertical distance falls to zero.", "The magnetic cell is twice as large as the crystal's primitive cell. That folds the bands, so the next band can be the same one, brought from another wavevector.", "The remaining notes are on the crystal's structure and ground state.", "The crystal lies 11 meV per atom above another structure of this formula, a measured one (COD 2106239) in space group P2_1/c."], "on_the_method": {"known_error": "We have no test on magnets or on bands as narrow as its electrons' and holes', whose masses depend strongly on the functional and the U, and whose real carriers often hop as small polarons."}}, "run_times": {"this_property": ["r²SCAN+U single point with band energies, 7 runs (52 atoms, 60 k-points, spin-polarised): from 34 s (bands at 5 k-points) to 2.5 min (bands at 160 k-points) on 16 vCPUs (AMD EPYC), summing to 12 min.", "BoltzTraP2, band interpolation and Boltzmann transport (52 atoms, 20 bands, 98 irreducible k-points): 5 s on 4 vCPUs (AMD EPYC).", "Together these used 3.2 vCPU-hours."]}}